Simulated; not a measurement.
{"formula": "GaRh2O6", "space_group": "P4_2/mnm", "property": "Bader charges", "method": {"name": "r²SCAN, with Bader's analysis of the density", "program": "our DFT code", "known_error": "In our tests on over 100 crystals, our DFT code's and VASP's mean charges of an element differed by 0.01 e in the median, and by about 0.3 e at most, in perchlorates, where our DFT code's match a calculation with all the electrons."}, "notes": ["A Bader charge is not an oxidation state: in a salt it's usually smaller, and in an alloy it also counts how the atoms share the space.", "Our own script averages the atoms' charges, and gives any maximum of the density on a bond between two like atoms of a non-metal or metalloid to those atoms.", "Electrons between the atoms, as in an electride, count as an atom's unless the density has a maximum there.", "The remaining notes are on the crystal's structure and ground state.", "Without a U, r²SCAN can turn an insulating oxide or halide with moments into a metal.", "r²SCAN can give a metal moments that are too large, or that the real one lacks, and can choose the wrong order."], "caution": "The crystal's structure or ground state is in some doubt; see the notes after the results.", "values": {"mean_charges_e": {"Ga": 2.04, "Rh": 1.78, "O": -0.94}, "mean_basin_volumes_Å3": {"Ga": 6.8, "Rh": 10.4, "O": 10.7}}, "structure": {"cell": {"a": 4.483, "c": 9.175}, "sites": [["Ga", "2a", 0, 0, 0], ["Rh", "4e", 0, 0, 0.3322], ["O", "4f", 0.3071, 0.3071, 0], ["O", "8j", 0.3047, 0.3047, 0.3343]], "relaxed_in": "r²SCAN", "starting_structure": "a calculated one from the Alexandria database"}, "ground_state": {"method": "r²SCAN", "program": "our DFT code", "energy_above_hull_meV_per_atom": 54, "magnetic_order": "antiferromagnetic"}, "notes_on_the_results": {"notes": ["The remaining notes are on the crystal's structure and ground state.", "The ground state leaves out spin–orbit coupling, which is strong on Rh, and can change or remove the moments, and with them the order and any gap."]}, "run_times": {"this_property": ["Our DFT code, r²SCAN single point with Bader charges (36 atoms, 256 k-points, spin-polarised): 87 s on 16 vCPUs (AMD EPYC)."]}}